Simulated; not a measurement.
{"formula": "Cu2HfGa", "space_group": "Fm-3m", "property": "orbital make-up of the electronic states", "method": {"name": "r²SCAN, with Löwdin's projections of the states", "program": "our DFT code", "known_error": "In our tests on 61 crystals, our DFT code and VASP agreed within 0.05 eV on a centre and 1 point on a share nine times in ten, but another choice of orbitals often changes a share by 10 to 60% of itself, and typically moves a centre by 0.1 eV, or by 0.3 for an early metal's d and 0.7 for a metal's p."}, "notes": ["Our DFT code projects the states on free atoms' orbitals, made orthogonal by Löwdin's method, and our own script averages over energy, so counts and shares are approximate.", "A shell's centre is the mean energy of the middle 80% of its filled states, over all its element's atoms, and its marks are the means around their 10% and 90% points. Its count includes its share of the bonds, so a formally empty shell has one too.", "Energies are from the Fermi level, and states are counted down to −12 eV, or −17 for Hf 5d, Ga 4s and Ga 4p. A shell may have gaps between its marks, so its centre is a mean and needn't be a level. Weight in a distant band can pull a mark far out, and the centre too.", "Densities of states are of both spins, and are converged to about 5%, except beside narrow peaks and in dips. Those at the Fermi level are averaged over about 0.1 eV, so beside a steep edge they take in its tail.", "The rest of the states lies in shells that aren't named, such as most elements' outer s, or in no orbital, as between the atoms. Most metals' empty p shells aren't projected on, so their neighbours' counts and shares take in part of that weight.", "These states are calculated without spin–orbit coupling, which would split Hf 5d."], "values": {"filled_shells": {"Cu 3d": {"electrons_per_atom": 9.6, "centre_eV": -4.13, "lower_mark_eV": -5.0, "upper_mark_eV": -3.1}, "Hf 5d": {"electrons_per_atom": 3.4, "centre_eV": -3.25, "lower_mark_eV": -6.7, "upper_mark_eV": -0.7}, "Ga 4s": {"electrons_per_atom": 1.1, "centre_eV": -7.88, "lower_mark_eV": -9.8, "upper_mark_eV": -3.3}, "Ga 4p": {"electrons_per_atom": 2.8, "centre_eV": -3.89, "lower_mark_eV": -6.8, "upper_mark_eV": -1.3}}, "states_at_the_fermi_level_per_eV_per_atom": 0.27, "mean_states_per_eV_per_atom_in_ranges_from_the_fermi_level": {"−1.5 to 0 eV": 0.29, "−0.3 to 0 eV": 0.25, "0 to 0.3 eV": 0.31, "0 to 1.5 eV": 0.34}, "shares_at_the_fermi_level_percent": {"Hf 5d": 54, "Ga 4p": 16, "Cu 3d": 13, "Ga 4s": 1, "the rest": 16}, "states_at_the_fermi_level_per_eV_per_atom_of_its_element": {"Cu 3d": 0.071, "Hf 5d": 0.58, "Ga 4s": 0.012, "Ga 4p": 0.17}}, "structure": {"cell": {"a": 6.141}, "sites": [["Cu", "8c", 0.25, 0.25, 0.25], ["Hf", "4a", 0, 0, 0], ["Ga", "4b", 0.5, 0.5, 0.5]], "relaxed_in": "r²SCAN", "starting_structure": "a calculated one from the Alexandria database"}, "ground_state": {"method": "r²SCAN", "program": "our DFT code", "energy_above_hull_meV_per_atom": 72, "magnetic_order": "none"}, "notes_on_the_results": {"notes": ["Within 1.5 eV of the Fermi level the density of states, per eV and atom and averaged over about 0.1 eV, is highest (0.83) at the upper end of that range. Within 1.5 eV of the Fermi level it is lowest (0.16) at +0.70 eV.", "The remaining notes are on the crystal's structure and ground state.", "Another structure of this formula, one from Alexandria in space group P6_3/mmc, lies 46 meV per atom below the crystal."]}, "run_times": {"this_property": ["Our DFT code, r²SCAN single point with density of states (4 atoms, 10×10×10 k-mesh, 19×19×19 k-mesh for the density of states): 16 s on 4 vCPUs (Intel Xeon)."]}}